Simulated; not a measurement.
{"formula": "Ca5TeSe4", "space_group": "I4/m", "property": "lattice thermal conductivity", "of": {"temperature_K": 300}, "method": {"name": "the phonons' Boltzmann equation with three-phonon, four-phonon and isotope scattering, and wave-like tunnelling between branches, on forces from r²SCAN+rVV10", "program": "The DFT code, phono3py 4.13 and FourPhonon 1.3, with our own scripts for the force constants", "known_error": "In our test of r²SCAN near 300 K on 44 crystals that are bonded in three dimensions, it lay typically 13% above single crystals' measured values and 50% above polycrystals', and one in ten was off by a factor of 2."}, "notes": ["Te and Se are ordered here on sites with like surroundings, over which a real sample may mix them at random. The conductivity is the ordered model's. Scattering by disorder is left out, so the disordered alloy's may be several times lower, above all where it mixes unlike masses.", "The conductivity is a mean over directions, for the perfect lattice as it is at 0 K, whether or not that survives to this temperature.", "The force constants were fitted to the forces in 128 randomly displaced supercells, with Born charges found by perturbation theory with r²SCAN.", "The strongest bonds set the cubic forces' share, which says little of a loosely held atom.", "The carriers' medians are weighted by the heat that each mode carries, and that of the free path needn't be the product of the other two. These medians follow whichever modes still carry the heat, so more scattering can raise them.", "Branches are counted from the lowest at each wavevector.", "The phonons' mesh has 882 wavevectors, and a listed mode's share of the heat is that of all its equivalent wavevectors together. The modes nearest Γ also stand for the longer waves that the mesh misses, so their shares, and those of the lowest frequencies, depend on the mesh.", "Tunnelling between branches is in the conductivity, and is left out of the shares of the heat and of the medians.", "An element's sites are numbered in the order in which the structure lists them.", "Wavevectors q are in the reciprocal axes of the conventional cell.", "The values leave out spin–orbit coupling.", "The remaining notes are on the crystal's structure and ground state.", "The gap in r²SCAN+rVV10 is typically 20 to 30% too narrow, by our tests.", "With spin–orbit coupling a gap in r²SCAN+rVV10 is usually too narrow, so it needn't be nearer the real one than the gap without."], "structure": {"cell": {"a": 9.48, "c": 6.014}, "sites": [["Ca", "2a", 0, 0, 0], ["Ca", "8h", 0.1897, 0.3952, 0], ["Te", "2b", 0, 0, 0.5], ["Se", "8h", 0.1026, 0.6991, 0]], "relaxed_in": "r²SCAN+rVV10", "starting_structure": "a calculated one from the Alexandria database"}, "values": {"conductivity_W_per_m_K": 8.2, "conductivity_by_axis_W_per_m_K": {"a": 7.8, "b": 7.8, "c": 9.1}, "isotopically_pure_conductivity_W_per_m_K": 8.6, "conductivity_in_100_nm_grains_W_per_m_K": 4.9, "conductivity_by_axis_within_one_100_nm_grain_W_per_m_K": {"a": 4.5, "b": 4.5, "c": 5.7}, "frequency_below_which_heat_is_carried_in_100_nm_grains_cm-1": {"50%": 84, "90%": 129}, "percent_of_heat_by_the_lowest_three_branches_in_100_nm_grains": 48, "lattice_thermal_diffusivity_mm2_per_s": 5.6, "isochoric_heat_capacity_MJ_per_m3_K": 1.46, "heat_carriers": {"median_free_path_nm": 35, "median_speed_km_per_s": 2.4, "median_lifetime_ps": 14, "percent_of_heat_capacity_that_carries_half_the_heat": 2.2}, "frequency_below_which_heat_is_carried_cm-1": {"50%": 59, "90%": 120}, "percent_of_heat_by_frequency_cm-1": {"0 to 20": 19, "20 to 40": 16, "40 to 60": 17, "60 to 80": 13, "80 to 100": 14, "100 to 120": 11, "120 to 140": 7, "over 140": 3}, "percent_of_heat_by_branch": {"1": 39, "2": 15, "3": 12, "4": 4, "5": 4, "6": 3, "7 to 30": 23}, "modes_that_carry_the_most_heat": [{"branch": 1, "at": "q = (1/7, 0, 0)", "equivalent_wavevectors": 4, "frequency_cm-1": 13, "speed_km_per_s": 2.6, "lifetime_ps": 780, "percent_of_heat": 7.4}, {"branch": 1, "at": "q = (1/7, 1/7, 0)", "equivalent_wavevectors": 4, "frequency_cm-1": 18, "speed_km_per_s": 2.5, "lifetime_ps": 460, "percent_of_heat": 3.9}, {"branch": 1, "at": "q = (0, 0, 1/9)", "equivalent_wavevectors": 2, "frequency_cm-1": 16, "speed_km_per_s": 2.5, "lifetime_ps": 540, "percent_of_heat": 3.3}, {"branch": 2, "at": "q = (0, 0, 1/9)", "equivalent_wavevectors": 2, "frequency_cm-1": 16, "speed_km_per_s": 2.5, "lifetime_ps": 540, "percent_of_heat": 3.3}, {"branch": 1, "at": "q = (2/7, 0, 0)", "equivalent_wavevectors": 4, "frequency_cm-1": 26, "speed_km_per_s": 2.4, "lifetime_ps": 260, "percent_of_heat": 1.7}, {"branch": 3, "at": "q = (1/7, 1/7, 1/9)", "equivalent_wavevectors": 8, "frequency_cm-1": 44, "speed_km_per_s": 4.6, "lifetime_ps": 27, "percent_of_heat": 1.4}, {"branch": 3, "at": "q = (1/7, 0, 1/9)", "equivalent_wavevectors": 8, "frequency_cm-1": 38, "speed_km_per_s": 4.7, "lifetime_ps": 21, "percent_of_heat": 1.4}, {"branch": 1, "at": "q = (1/7, 0, 1/9)", "equivalent_wavevectors": 8, "frequency_cm-1": 21, "speed_km_per_s": 2.8, "lifetime_ps": 56, "percent_of_heat": 1.3}], "heat_capacity_weighted_anharmonic_linewidth_percent_of_frequency": 1.0, "cubic_forces_at_classical_thermal_displacements_percent_of_harmonic": 18, "four_phonon_percent_of_heat_carrying_phonons_scattering": 9, "tunnelling_percent_of_conductivity": 3}, "ground_state": {"method": "r²SCAN+rVV10", "program": "dft", "energy_above_hull_meV_per_atom": 20, "magnetic_order": "none"}, "notes_on_the_results": {"notes": ["The conductivity would be 12% higher without four-phonon scattering, and 1% lower in the relaxation-time approximation.", "Our own correction for the longest sound waves, which phono3py's mesh samples poorly, gives 10% of the conductivity.", "The grains' walls are taken to scatter every phonon. The conductivity in grains includes 0.23 W/(m K) of tunnelling, which was calculated again with the walls' scattering added to the modes' widths. The values by axis within one grain include tunnelling.", "By the fitted force constants, the lowest optical mode at Γ is 79 cm⁻¹, moving the atoms mostly along c, with 60% of its kinetic energy on Te, 25% on Ca (14% on Ca1 and 11% on Ca2) and 15% on Se; and the lowest mode of the waves that double the cell, at q = (1/2, 1/2, 0), is 55 cm⁻¹, moving the atoms mostly along c, with 56% of its kinetic energy on Te, 23% on Ca (16% on Ca1) and 21% on Se. A mode can be low because its atoms are heavy, so these shares needn't show which atom is held most loosely.", "A separate calculation of its harmonic spectrum, by frozen waves, found no imaginary mode at its own wavevectors."]}, "run_times": {"this_property": ["Drawing of randomly displaced supercells: 1 s on 4 vCPUs (AMD EPYC).", "r²SCAN+rVV10 single point, 132 runs: from 9 s (30 atoms, 2×2×2 k-mesh) to 28 s (50 atoms, 9 k-points) on 16 vCPUs, summing to 34 min.", "r²SCAN DFPT permittivity and Born charges with their ground state (10 atoms, 48 k-points, further k-points of its own for the field's response): 19 s on 16 vCPUs (AMD EPYC).", "phono3py and FourPhonon, phonon Boltzmann transport with three-phonon scattering and randomly sampled four-phonon processes, after a fit of force constants to given forces (10 atoms, 882 three-phonon q-points): 3.9 min on 16 vCPUs (AMD EPYC).", "Together these used 10 vCPU-hours."]}}